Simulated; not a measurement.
{"formula": "AuGeAs", "space_group": "C2", "property": "point defect", "of": {"defect": "As vacancy"}, "method": {"name": "r²SCAN supercell at one k-point, searched from several starting structures in PBEsol, corrected for its size, and set against HSE06's band edges", "program": "VASP 6.6.1, with our DFT code for the band edges and the permittivity, and pydefect 0.10.1 for the correction", "known_error": "Seven anion vacancies' levels were 0.6 eV from measured ones on average; formation energies were 0.5 eV off for Schottky and Frenkel pairs, nearly all in halides, and a like calculation of neutral oxygen vacancies was 0.8 eV off."}, "notes": ["Charges from +3 to +1 were calculated, in a supercell of 48 atoms whose images lie 9.8 Å apart. There, at one mean-value k-point, away from Γ, VASP relaxed eight defect structures with PBEsol, and then, with r²SCAN, the best at each charge that the defect held. A relaxation stops, often at its first step in the second functional, once it is predicted to gain under 4 meV more in the first or 8 meV in the second, and that gain is counted. One that runs out of steps may have up to 50 meV left. The size correction (after Kumagai and Oba) uses a static permittivity of 16 to 35 by axis.", "Only the nearest neighbours are listed, so longer bonds may be left out."], "caution": "Some of these results are doubtful; see the notes after them.", "structure": {"cell": {"a": 7.51, "b": 6.267, "c": 6.338, "beta": 118.85}, "sites": [["Au", "4c", 0.2486, 0, 0.2468], ["Ge", "4c", 0.1858, 0.3693, 0.0791], ["As", "4c", 0.1853, 0.1255, 0.5851]], "relaxed_in": "r²SCAN", "starting_structure": "a calculated one from the Materials Project"}, "values": {"host_band_gap_eV": 0.45, "stable_charges": [1, 0], "further_charges_may_be_stable": true, "transition_levels": [{"charges": "+1/0", "above_valence_band_eV": 0.45, "below_conduction_band_eV": 0.0, "kind": "shallow donor"}], "formation_energy_with_fermi_level_at_valence_band_top_eV": {"+1": 1.51, "0": 1.96}, "formation_energy_with_fermi_level_in_mid_gap_eV": 1.74, "growth_for_these_energies": {"favours_the_defect": "most", "chemical_potentials_from_elements_at_0_K_eV": {"As": -0.28}, "in_equilibrium_with": ["elemental Au", "elemental Ge"]}, "opposite_growth": {"chemical_potentials_from_elements_at_0_K_eV": {"As": 0.0}, "in_equilibrium_with": ["elemental As"], "adds_to_formation_energy_eV": 0.29}}, "ground_state": {"method": "r²SCAN", "program": "our DFT code", "energy_above_hull_meV_per_atom": 36, "magnetic_order": "none"}, "notes_on_the_results": {"notes": ["Aligned by the mean electrostatic potential, HSE06's valence-band top lies 0.10 eV below r²SCAN's, and its conduction-band bottom 0.10 eV above r²SCAN's, whose gap is 0.26 eV with the supercell's settings. These values leave out spin–orbit coupling, which hardly changes the ground state's gap. Unless it is said below, a deep level stays put while those edges move, so its depth changes by that edge's shift.", "The level (+1/0) is shallow: no supercell had that charge, and a hydrogen-like model with a calculated band mass of 0.16 free-electron masses binds it by under 0.01 eV.", "At a charge of +1, one As atom nearby moves 1.0 Å, to lie between two empty sites, and then has 2 Ge at 2.59 to 2.74 Å and 3 Au at 2.72 to 3.04 Å.", "No run was made at a charge of 0, so a deeper state there isn't ruled out. No run was made at a negative charge, since the search stops where PBEsol shows no level of the defect's own for more electrons, so such a state isn't ruled out.", "The remaining notes are on the crystal's structure and ground state.", "The crystal lies 36 meV per atom above another structure of this formula, one from our own calculations in space group Cc.", "In r²SCAN, a gap as narrow as this crystal's is often half the real one, or less."]}, "run_times": {"this_property": ["Our DFT code, r²SCAN single point (6 atoms, 75 k-points): 8 s on 4 vCPUs (AMD EPYC).", "Our DFT code, HSE06 single point with band energies, 4 runs (6 atoms, 147 k-points): from 3.0 min (bands at 9 k-points) to 5.5 min (bands at 17 k-points) on 16 vCPUs (AMD EPYC), summing to 18 min.", "Our DFT code, r²SCAN single point with band energies (6 atoms, 144 k-points, bands at 4 k-points): 12 s on 4 vCPUs (AMD EPYC).", "Our DFT code, r²SCAN DFPT Γ-point phonons, permittivity and Born charges with their ground state (6 atoms, 300 k-points, 1,690-point k-mesh for the density and further k-points of its own for the field's response): 3.8 min on 16 vCPUs (AMD EPYC).", "pydefect, finite-size charge corrections, 9 runs: 2 to 3 s each on 4 vCPUs (Intel Xeon), summing to 20 s.", "Its runs, timed or not, include those on the perfect crystal, and any on an element, but not those behind its hull of competing phases."]}}